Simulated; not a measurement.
{"step": "CH2CHC* → CHCHC* + H*", "face": "HfSi(210)", "about": "Part of a network of reactions for the thermal atomic layer deposition of HfSi on itself. The slab was cut from the crystal at rev-vdW-DF2's lattice (a = 6.878, b = 3.778, c = 5.234 Å), and is 6.0 Å thick, with its lowest 42% of atoms held and Si outermost. In rev-vdW-DF2 it had the lowest surface energy of 39 endings of 9 low-index faces that aren't polar, each in its smallest cell, at chemical potentials midway between those of the film's equilibria with its two neighbouring solids. In rev-vdW-DF2's tests of this slab with Cl, CO and an adatom, a finer k-mesh than the energies' moved an energy of adsorption by up to 0.004 eV (0.2%), a wider cell (where the site was the same) by 0.009 eV (0.5%), and more held layers by 0.07 eV (4.1%), where the percentages are of those energies' mean size.", "method": "Plane-wave PAW DFT in our DFT code. rev-vdW-DF2 made the structures and vibrations, from starts that learned potentials proposed, and r²SCAN+rVV10, optB88-vdW and RPBE are single points on those structures. optB88-vdW is close kin to rev-vdW-DF2, so their agreement shows little, and RPBE has no dispersion, so it binds large fragments too weakly. A star marks what is adsorbed. Each fragment is alone in its cell on a clean face, where a film that grows is crowded and rough. Energies are electronic, with no zero-point energy unless they say so. The slab is Hf24Si24, with its lowest 20 atoms held, in a cell of 1.07 nm² by 22.5 Å, with a dipole correction. Its k-mesh is 2×2 shifted for structures and 3×3 for energies, which are extrapolated from a Gaussian smearing of 0.2 eV. Each energy had a search for lower electronic states. rev-vdW-DF2's also tested for a magnet, and the other methods have spin only where it found one. Wavenumbers are with the slab held still, so by the reduced mass the stretch of a bond to one of its atoms is too low, by up to about half where that atom is much the lighter. Reactants and products are each at their lowest found, and apart, from runs that aren't among those timed here. Atoms count as bonded within 1.22 times the sum of their covalent radii plus 0.1 Å, and hollows of different stacking aren't told apart.", "search": "The learned potential PET-MAD began 18 scans and 40 guesses with the bonds half made, and refined the lowest, which it also tried at 24 other places. Another learned potential climbed from 32 copies of the lowest tops. DFT tried 2 of the lowest paths, and a lower one may exist. Moves between sites and conformers are taken to be faster than the step. One calculator jumped between all these structures, which is the likely cause of any warning on its trajectory's energy.", "known_errors": ["Against 15 barriers of small molecules on Ru, Rh, Ir and NiAl, derived from measurements (three are those of functionals that match molecular beams, one of them RPBE), the mean absolute error was 0.41 eV (46% of the mean size) in rev-vdW-DF2, 0.50 (55%) in r²SCAN+rVV10, 0.35 (39%) in optB88-vdW and 0.16 (18%) in RPBE. On average rev-vdW-DF2 put the 7 from the gas 0.56 eV (77%) too low, the 5 splittings on the surface 0.29 eV (31%) too low and the 3 recombinations 0.28 eV (22%) too high. In rev-vdW-DF2, 29 differences between them of over 0.2 eV (0.87 on average) were 58% off, and 86% had the right sign. So rev-vdW-DF2 missed our pass mark (0.2 eV and 25%, with differences under 50% off and 85% right in sign). RPBE met it. Trends between faces are barely tested. No measured case had a halogen, a precursor or a large ligand, or was on Mo or a silicide.", "A random 162 steps were searched again on PET-MAD alone, about three times as hard and from another seed. In rev-vdW-DF2 its top was over 0.1 eV lower (about 14% of a typical barrier) in 24, and that much higher in 11. Only 10 of the lower ones were converged saddles that lead to the products, and those were at most 0.5 eV lower.", "As a test of the program alone, VASP made r²SCAN+rVV10 single points on the same structures for 1099 steps of smaller fragments without spin. Its barriers differed from our DFT code's by a mean 0.004 eV (0.6% of their mean size), and by at most 0.03."], "outcome": "The top is a saddle that was converged on DFT's forces, with a negative curvature along its mode. DFT relaxations from its two sides gave the structures before and after it. Those could stop at 0.05 eV/Å, so either may be a shelf and no true minimum.", "top_above_the_reactants_eV": {"rev-vdW-DF2": 1.02, "r²SCAN+rVV10": 1.08, "optB88-vdW": 1.13, "RPBE": 1.2, "range": "0.18 eV, 16% of their mean size (0.11 eV without RPBE)"}, "reaction_energy_eV": {"rev-vdW-DF2": 0.15, "r²SCAN+rVV10": 0.17, "optB88-vdW": 0.23, "RPBE": 0.43, "range": "0.28 eV, 114% of their mean size (0.08 eV without RPBE)", "signs": "agree"}, "rates": {"about": "By transition-state theory, at kT/h over the highest in free energy of the top and the two sides, with no tunnelling, diffusion or count of equivalent paths. Where two fragments meet, a constant is per site, and is to be multiplied by both coverages. The adsorbate's atoms vibrate harmonically on a rigid slab, with imaginary modes and those under 50 cm⁻¹ raised to that, which understates the entropy of what is loosely bound.", "°C": [200, 300, 400], "forward": {"rev-vdW-DF2_zero_point_change_to_the_top_eV": -0.16, "rev-vdW-DF2_prefactor_over_the_top_at_300_°C_per_s": "2.8e+12", "log10_rate_constant_per_s": {"rev-vdW-DF2": [3.3, 4.9, 6.0], "r²SCAN+rVV10": [2.6, 4.4, 5.6], "optB88-vdW": [2.1, 3.9, 5.2], "RPBE": [1.3, 3.3, 4.7], "range": [2.0, 1.6, 1.3], "range_without_RPBE": [1.2, 1.0, 0.8]}}, "backward": {"rev-vdW-DF2_zero_point_change_to_the_top_eV": -0.02, "rev-vdW-DF2_prefactor_over_the_top_at_300_°C_per_s": "8.7e+12", "log10_rate_constant_per_s": {"rev-vdW-DF2": [3.8, 5.4, 6.6], "r²SCAN+rVV10": [3.4, 5.1, 6.3], "optB88-vdW": [3.5, 5.2, 6.4], "RPBE": [4.8, 6.3, 7.3], "range": [1.4, 1.2, 1.0], "range_without_RPBE": [0.4, 0.3, 0.3]}}}, "in_rev-vdW-DF2": {"apart": {"CH2CHC*": "C to 2 Hf and 1 Si; C to 1 Hf (×2)", "CHCHC*": "C to 2 Hf and 1 Si (×2); C to 1 Hf", "H*": "H to 2 Hf"}, "along_the_path": {"before": {"eV_against_the_top_on_the_structures_mesh": -0.79, "parting_C4–H5_Å": 1.14, "bonded": "C to 2 Hf and 1 Si; C to 1 Hf; C to 2 Hf; H to 1 Hf"}, "top": {"eV_against_the_top_on_the_structures_mesh": 0.0, "parting_C4–H5_Å": 1.63, "bonded": "C to 2 Hf and 1 Si; C to 1 Hf; C to 2 Hf; H to 1 Hf and 1 Si"}, "after": {"eV_against_the_top_on_the_structures_mesh": -0.23, "parting_C4–H5_Å": 2.27, "bonded": "C to 2 Hf and 1 Si; C to 1 Hf; C to 2 Hf; H to 1 Hf and 1 Si"}}, "at_the_top": {"bonds_to_the_slab_Å": {"C1–Si(s)": [1.97], "C1–Hf(s)": [2.15, 2.34], "C2–Hf(s)": [2.43], "C4–Hf(s)": [2.35, 2.51], "H5–Si(s)": [1.83], "H5–Hf(s)": [1.96]}, "own_bonds_Å": {"C1–C2": 1.42, "C2–H3": 1.1, "C2–C4": 1.43, "C4–H6": 1.1}, "bader_charge_e": -2.08, "bader_charges_e": {"C1": -1.23, "C2": -0.13, "H3": 0.04, "C4": -0.53, "H5": -0.26, "H6": 0.03}, "work_function_eV": {"clean": 4.4, "with_it": 4.41}, "d_band_centre_of_the_bonded_atoms_when_clean_eV": 1.4, "largest_move_of_a_slab_atom_Å": 0.23, "wavenumbers_cm-1": "993i 242 291 347 390 430 495 670 779 851 895 1038 1151 1173 1311 1424 2956 3002", "structure_Å": "C1 0.00 0.00 0.91; C2 0.24 1.21 1.62; H3 -0.44 1.51 2.43; C4 1.34 2.04 1.26; H5 2.34 0.76 1.12; H6 1.46 2.95 1.88; Hf(s) -0.12 1.65 -0.74; Hf(s) -0.77 -1.57 -0.34; Si(s) 1.66 -0.48 -0.03; Hf(s) 3.06 1.86 -0.33"}}, "run_times": ["a search for a fragment's poses with the learned potential PET-MAD (54 atoms): 260 s on 16 vCPUs (AMD EPYC).", "a search for a step's saddles with the learned potential PET-MAD (54 atoms): 230 s on 16 vCPUs (AMD EPYC).", "rev-vdW-DF2 search for a saddle and its ends in our DFT code, with the learned potential PET-MAD choosing the steps (54 atoms): 1,578 s on 16 vCPUs (Intel Xeon).", "rev-vdW-DF2 relaxation of a slab in our DFT code (48 atoms): 69 s on 16 vCPUs (Intel Xeon).", "rev-vdW-DF2 single point on a slab in our DFT code, with a search for lower electronic states, 3 runs (48 to 54 atoms): 25 to 248 s each on 16 vCPUs (AMD EPYC, Intel Xeon).", "r²SCAN+rVV10 single point on a slab in our DFT code, with a search for lower electronic states, 2 runs (48 to 54 atoms): 90 to 96 s each on 16 vCPUs (AMD EPYC).", "optB88-vdW single point on a slab in our DFT code, with a search for lower electronic states, 2 runs (48 to 54 atoms): 50 to 119 s each on 16 vCPUs (AMD EPYC, Intel Xeon).", "RPBE single point on a slab in our DFT code, with a search for lower electronic states, 2 runs (48 to 54 atoms): 24 to 59 s each on 16 vCPUs (AMD EPYC, Intel Xeon).", "searches for saddles and their ends with a learned potential, and not DFT (54 atoms): 18 s on one shared H100.", "rev-vdW-DF2 force constants of an adsorbate by finite differences in our DFT code (54 atoms): 535 s on 16 vCPUs (AMD EPYC)."]}